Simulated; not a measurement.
{"formula": "CaZn2Sb2", "space_group": "P-3m1", "property": "point defect", "of": {"defect": "O on Sb's site"}, "method": {"name": "r²SCAN+rVV10 supercell at one k-point, searched from several starting structures in PBEsol, corrected for its size, and set against HSE06's band edges", "program": "VASP 6.6.1, with our DFT code for the band edges and the permittivity, and pydefect 0.10.1 for the correction"}, "notes": ["O₂ is taken as no richer than at 1000 K and 1 bar, and all else is at 0 K.", "Only the nearest neighbours are listed, so longer bonds may be left out.", "The remaining notes are on the crystal's structure and ground state.", "With spin–orbit coupling a gap in r²SCAN+rVV10 is usually too narrow, so it needn't be nearer the real one than the gap without."], "caution": "Some of these results are doubtful; see the notes after them.", "values": {"host_band_gap_eV": 0.5, "stable_charges": [0, -1], "further_charges_may_be_stable": true, "transition_levels": [{"charges": "0/-1", "above_valence_band_eV": 0.01, "below_conduction_band_eV": 0.49, "kind": "shallow acceptor"}], "formation_energy_with_fermi_level_at_valence_band_top_eV": {"+1": 2.49, "0": 1.95, "-1": 1.96}, "formation_energy_with_fermi_level_in_mid_gap_eV": 1.71, "growth_for_these_energies": {"favours_the_defect": "most", "chemical_potentials_from_elements_at_0_K_eV": {"O": -4.02, "Sb": -0.1}, "in_equilibrium_with": ["solid Ca₄Zn₅₁ from the Materials Project", "solid ZnSb from the Materials Project", "solid CaO from the Materials Project"]}}, "structure": {"cell": {"a": 4.42, "c": 7.413}, "sites": [["Ca", "1a", 0, 0, 0], ["Zn", "2d", "1/3", "2/3", 0.3684], ["Sb", "2d", "1/3", "2/3", 0.7422]], "relaxed_in": "r²SCAN+rVV10", "starting_structure": "a measured one from the Crystallography Open Database"}, "ground_state": {"method": "r²SCAN+rVV10", "program": "our DFT code", "energy_above_hull_meV_per_atom": 0, "magnetic_order": "none"}, "notes_on_the_results": {"notes": ["Charges from +1 to −3 were calculated, in a supercell of 50 atoms whose images lie 10.7 Å apart. There, at one mean-value k-point, away from Γ, VASP relaxed 22 defect structures with PBEsol, and then, with r²SCAN+rVV10, the best at each charge that the defect held. A relaxation stops, often at its first step in the second functional, once it is predicted to gain under 4 meV more in the first or 8 meV in the second, and that gain is counted. One that runs out of steps may have up to 50 meV left. The size correction (after Kumagai and Oba) uses a static permittivity of 19 to 22 by axis, from our DFT code's perturbation theory with r²SCAN. That functional gives this crystal a direct gap of only 0.16 eV, so the permittivity is a rough one, from a coarse k-mesh that avoids the points of high symmetry.", "Aligned by the mean electrostatic potential, HSE06's valence-band top lies 0.13 eV below r²SCAN+rVV10's, and its conduction-band bottom 0.23 eV above r²SCAN+rVV10's, whose gap is 0.14 eV with the supercell's settings. Spin–orbit coupling is left out, and may narrow that gap by up to a few tenths of an eV. Unless it is said below, a deep level stays put while those edges move, so its depth changes by that edge's shift.", "The level (0/−1) is shallow: no deeper state of its hole was found by a search that began in PBEsol, and a hydrogen-like model with a calculated band mass of 0.27 free-electron masses binds it by under 0.01 eV. No positive state was found to be stable in the gap (though the crossing (+1/−1) lies only 0.27 eV inside the valence band).", "At a charge of −1, it has 1 Zn at 1.88 Å and 3 Ca at 2.23 to 2.31 Å, where Sb had 4 Zn at 2.68 to 2.77 Å and 3 Ca at 3.19 Å (of which 3 Zn are now 3.61 to 4.27 Å away), and lies 1.4 Å off the site, and one Zn atom has moved 2.7 Å towards the defect's site. At a charge of −2, with one unpaired electron and 44% of the atoms' spin on three Zn and one Sb, it has 1 Zn at 1.90 Å and 3 Ca at 2.21 to 2.30 Å, where Sb had 4 Zn at 2.68 to 2.77 Å and 3 Ca at 3.19 Å (of which 3 Zn are now 3.54 to 4.31 Å away), and lies 1.4 Å off the site, and one Zn atom has moved 2.7 Å towards the defect's site.", "At a charge of +1 it or the atoms near it can rearrange, but the best such structure that was found misses being stable by 0.54 eV where it comes nearest: it has 3 Ca at 2.15 Å, where Sb had 4 Zn at 2.68 to 2.77 Å and 3 Ca at 3.19 Å (of which 4 Zn are now 3.67 to 4.27 Å away), and lies 1.1 Å off the site, and 3 Zn atoms have moved 0.6 to 0.7 Å away from the defect's site.", "The following capture's numbers are only for information, and aren't settled, since the energy of one of its two charges isn't. At a charge of −2 the defect can capture a hole from the valence-band top, which frees 0.30 eV. The atoms then move, by 2.5 amu^½ Å in mass-weighted distance, and give 0.14 eV to phonons, so the emission peaks at 0.16 eV. Of that relaxation, 0.04 eV is the correction for the cell's size, mostly for the ions' polarisation beyond it. The motion and its forces are only those within the cell. By the forces that set off that motion, the phonons' mean energy is 25 meV, and so the Huang–Rhys factor is 5.6. That makes the band 0.14 eV wide at half its height in the cold, and 0.21 eV at 300 K. The two states' parabolas cross 0.05 eV up, which is the classical barrier to capture without light. Any error in HSE06's gap passes into these energies.", "At a charge of −2 the last electron lies on the host, is repelled by the defect, and is bound by less than the conduction-band bottom moves from r²SCAN to HSE06, so that charge isn't counted. Whether a charge more negative than −1 is stable isn't known, since that turns on an energy that this method can't give.", "These numbers aren't settled, and are only for information. With the Fermi level at the valence-band top, the formation energy came out at 2.26 eV at a charge of −2 and 2.77 eV at −3. Counted from the valence-band top, the runs put the level (−1/−2) at 0.30 eV.", "The remaining notes are on the crystal's structure and ground state.", "In r²SCAN+rVV10, a gap as narrow as this crystal's is often half the real one, or less."], "on_the_method": {"known_error": "Twenty donors' levels were 0.15 eV from measured ones on average, but the seven deeper than 0.1 eV were 0.4 off and the worst 1.4; formation energies were 0.5 eV off for Schottky and Frenkel pairs, nearly all in halides, and a like calculation of neutral oxygen vacancies was 0.8 eV off."}}, "run_times": {"this_property": ["Our DFT code, r²SCAN single point, 2 runs (5 atoms): 6 s (75 k-points) and 7 s (375 k-points) on 4 vCPUs (AMD EPYC).", "Our DFT code, r²SCAN single point with band energies, 3 runs (5 atoms, 240 k-points): from 7 s (bands at 3 k-points) to 18 s (bands at 139 k-points) on 4 vCPUs, summing to 33 s.", "Our DFT code, HSE06 single point (5 atoms, 144 k-points): 20 s on 16 vCPUs (AMD EPYC).", "Our DFT code, HSE06 single point with band energies (5 atoms, 144 k-points, bands at 4 k-points): 43 s on 16 vCPUs (AMD EPYC).", "Our DFT code, r²SCAN single point with band energies (5 atoms, 196 k-points, bands at 4 k-points): 7 s on 4 vCPUs (AMD EPYC).", "Our DFT code, r²SCAN DFPT permittivity and Born charges with their ground state (5 atoms, 75 k-points): 2.3 min on 4 vCPUs (AMD EPYC).", "Our DFT code, r²SCAN DFPT Γ-point phonons with their ground state (5 atoms, 75 k-points): 4.5 min on 4 vCPUs (AMD EPYC).", "pydefect, finite-size charge corrections, 24 runs: 1 to 4 s each on 4 vCPUs (AMD EPYC), summing to 54 s.", "Its runs, timed or not, include those on the perfect crystal, and any on an element, but not those behind its hull of competing phases."]}}